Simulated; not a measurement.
{"formula": "ZrSnSe2", "space_group": "R-3m", "property": "band gap", "method": {"name": "HSE06, without phonons or spin–orbit coupling, but for the values that name the coupling", "program": "dft", "known_error": "In our tests HSE06 closed several narrow gaps, of up to 0.3 eV, and an optical one of 0.75 eV. A zero can also be false where the real crystal has a lower symmetry."}, "notes": ["The calculation keeps the crystal's symmetry, so it could miss a gap that needs orbitals or charges to order, or atoms to pair."], "values": {"band_gap_eV": 0.0, "band_gap_with_spin_orbit_eV": 0.0}, "structure": {"cell": {"a": 3.647, "c": 27.534}, "sites": [["Zr", "3a", 0, 0, 0], ["Sn", "3b", 0, 0, 0.5], ["Se", "6c", 0, 0, 0.3936]], "relaxed_in": "r²SCAN+rVV10", "starting_structure": "a calculated one from the Alexandria database"}, "ground_state": {"method": "r²SCAN+rVV10", "program": "dft", "energy_above_hull_meV_per_atom": 142, "band_gap_eV": 0.0, "band_gap_with_spin_orbit_eV": 0.0, "magnetic_order": "none"}, "notes_on_the_results": {"notes": ["When HSE06 is made self-consistent with spin–orbit coupling, there is still no gap."]}, "run_times": {"this_property": ["HSE06 single point with band energies (4 atoms, 169 k-points, bands at 6 k-points): 14 s on 16 vCPUs (AMD EPYC).", "r²SCAN+SOC single point with band energies (4 atoms, 338 k-points, with a search for the band edges over many further k-points): 9 s on 16 vCPUs (AMD EPYC).", "HSE06+SOC single point with band energies (4 atoms, 169 k-points, bands at 3 k-points): 94 s on 16 vCPUs (AMD EPYC).", "r²SCAN single point, 2 runs (4 atoms): 4 s (100 k-points) and 21 s (2,700 k-points) on 4 vCPUs.", "r²SCAN single point with band energies (4 atoms, 512 k-points, bands at 267 k-points): 15 s on 4 vCPUs (Intel Xeon).", "Together these used 34 vCPU-minutes."]}}